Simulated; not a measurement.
{"what": "Decomposition of OCHNCO in the gas", "formula": "C2HNO2", "about": "The first step by which one uncharged molecule falls into two, in the gas, which competes with atomic layer deposition. Routes of several steps, chains of radicals, reactions between molecules and those on surfaces weren't searched, and any of them can be far faster. The molecule is a precursor, a co-reactant or a possible by-product of a cycle that deposits a conductor, and may never have been made. Formulas show which atoms are joined, and no multiple bonds.", "method": {"program": "The DFT code, in Gaussian basis sets, with all electrons and scalar relativity (X2C), but for the values that are marked as in plane waves.", "search": "The learned potential OrbMol-v2 searched each species' shapes, conformers and spins. It also ranked the breaking of every bond outside a ring, and the usual eliminations, in which an atom or group moves through a ring of up to six to another that then leaves. It sought the saddles of up to six with low products. DFT followed the loss of each ligand from a metal, and what the potential found likeliest of the rest. Retro-ene steps, those that break two bonds of a ring, and most within one alkyl group weren't searched.", "structures": "The lowest few forms of each low spin, and the saddles, were relaxed in PBE0-D3(BJ), which also gave the harmonic vibrations. That used x2c-TZVPPall on C and H, and the energies' basis on other atoms.", "energies": "Single points on those structures, each with a search for lower electronic states, in x2c-TZVPPall (quadruple zeta from K on) with added diffuse functions, and with no counterpoise correction. Open shells are unrestricted, and so is a singlet where that lowers it. Each species has the spin that is lowest in ωB97M-V, which is the main method, and a saddle has the molecule's. ωB97M(2) is a double hybrid, which can fail badly for a partly filled d shell.", "CCSD(T)": "On restricted Hartree–Fock orbitals, in x2c-TZVPPall, plus MP2's change on going to x2c-QZVPPall with added diffuse functions. Hf to Hg instead have cc-pwCVTZ-PP and cc-pwCVQZ-PP, with core potentials. The valence is correlated, with any shells just under it. It isn't extrapolated to a complete basis.", "plane_waves": "Four functionals that are used on metals' surfaces are shown for comparison, and enter no rate. They are PAW single points on the same structures and spins, with 10 Å or more between periodic images, and cutoffs centred on 510 or 570 eV. RPBE has no dispersion, and optB88-vdW is close kin to rev-vdW-DF2, so their agreement shows little.", "thermal_terms": "An ideal gas of rigid rotors with unscaled harmonic vibrations, in one conformer. The entropy of modes under about 100 cm⁻¹ is damped by Grimme's formula. All the methods share these terms, and the spin–orbit shift.", "charges_and_bond_orders": "Intrinsic charges come from the DFT code's own form of intrinsic atomic orbitals, and bond orders are Wiberg–Mayer indices in similar orbitals.", "rates": "A channel with a saddle has transition-state theory's rate, with no tunnelling. One without is a rough ceiling, as no path was calculated: the equilibrium constant, times the rate at which its products would rejoin at every collision of hard spheres 5 Å across. That ceiling and kT/h cap every channel. A barrier to rejoining, a change of spin or the need to line up can make the real rate lower by powers of ten. Each is then slowed to 100 Pa of N2 by Lindemann and Hinshelwood's formula, with strong collisions and harmonic states. They're forward rates alone, and an error of 10 kJ/mol changes one 8-fold at 300 °C. The shared entropies' error can be tenfold too, and isn't in the spread."}, "check_against_measurements": "A check on 9 measured activation energies (of β-hydride elimination from alkyls of B, Al and Ga, and of the decay of SiH4, Si2H6 and GeH4) missed its marks, as only 5 gave a saddle in PBE0. With ωB97M-V added for such saddles, 9 of the same cases give one, and ωB97M-V is off by a mean of 10 kJ/mol (6.3%), and most on Si2H6, whose saddle lies under its products. Its changes between like molecules are 83% off, and too few are clear for a verdict. On 36 measured main-group bond enthalpies (nearly all to H, halogens or alkyls, and none of them to Ga or In), ωB97M-V is off by a mean of 10 kJ/mol (3.1%), and passes the marks that were set beforehand. Those had too few cases like this molecule's fastest channel to check it. Against 5 measured rates of silanes' and aluminium alkyls' eliminations at high pressure, the rates were off by a mean factor of 18.1 in ωB97M-V, 19.8 in PBE0-D3(BJ) and 86.0 in r²SCAN-D4. As free-energy barriers, in ωB97M-V, 8 differences between them of over 0.2 eV (0.68 on average) were 29% off, and 100% had the right sign. So ωB97M-V missed our pass mark (tenfold, with differences under 50% off and 85% right in sign). No transition metal's rate was checked, nor the slowing at low pressure.", "searched": {"starts_of_the_molecule": 24, "channels_ranked_by_the_learned_potential": 6, "saddles_sought": 1, "saddles_that_it_found": 1}, "doubts": ["A molecule with a ring or a multiple bond often falls apart fastest by a shift of hydrogen, a retro-ene step or its ring's opening, which the total lacks."], "channels": [{"reaction": "OCHNCO → NHCO + CO", "how": "H and N join and leave the same C", "products_less_the_molecule": {"enthalpy_at_298_K_kJ_per_mol": {"ωB97M-V": -5.9, "PBE0-D3(BJ)": 30.5, "r²SCAN-D4": 28.7, "ωB97M(2)": -7.7, "CCSD(T)": -12.6}, "agreement": "They disagree on its sign, and span 43 kJ/mol, or 728% of ωB97M-V's.", "the_same_in_plane_waves": {"rev-vdW-DF2": 29.5, "r²SCAN+rVV10": 30.3, "optB88-vdW": 24.5, "RPBE": 10.3}, "PBE0-D3(BJ)_entropy_at_298_K_and_1_bar_J_per_mol_K": 142}, "saddle": {"notes": "It's the lowest of 16 tries with the learned potential, refined in PBE0-D3(BJ). It was followed downhill to both sides in PBE0-D3(BJ).", "over_the_molecule": {"enthalpy_at_298_K_kJ_per_mol": {"ωB97M-V": 231.1, "PBE0-D3(BJ)": 235.3, "r²SCAN-D4": 219.7, "ωB97M(2)": 227.6, "CCSD(T)": 227.1}, "agreement": "They agree on its sign, and span 16 kJ/mol, or 7% of ωB97M-V's.", "the_same_in_plane_waves": {"rev-vdW-DF2": 209.9, "r²SCAN+rVV10": 219.9, "optB88-vdW": 208.5, "RPBE": 203.3}, "PBE0-D3(BJ)_entropy_at_298_K_and_1_bar_J_per_mol_K": 20}, "in_PBE0-D3(BJ)": {"imaginary_wavenumber_cm⁻¹": 1394, "breaking": [{"bond": "C–H", "length_Å": 1.123, "PBE0_order": 0.74}, {"bond": "C–N", "length_Å": 2.073, "PBE0_order": 0.42}], "forming": [{"bond": "N–H", "length_Å": 1.569, "PBE0_order": 0.12}], "atoms_Å": "O 0.000 0.000 0.000; C 0.100 -0.464 -1.073; N 0.208 -0.959 -2.171; C -1.576 -0.844 -3.221; H -0.520 -0.599 -3.513; O -2.592 -1.040 -2.768"}}, "forward_rate_at_300_°C": {"log10_per_s_in_100_Pa_of_N2": {"ωB97M-V": -7.3, "PBE0-D3(BJ)": -7.7, "r²SCAN-D4": -6.4, "ωB97M(2)": -7.0, "CCSD(T)": -7.0}, "in_ωB97M-V": {"at_high_pressure": {"log10_per_s": -7.1, "Arrhenius_energy_kJ_per_mol": 235, "log10_of_the_prefactor_per_s": 14.3}, "log10_of_the_share_of_10_Pa_of_this_reactant_that_this_step_alone_would_split_at_equilibrium": 0.0}}}, {"reaction": "OCHNCO → NCHO + CO", "how": "a covalent bond breaks", "products_less_the_molecule": {"enthalpy_at_298_K_kJ_per_mol": {"ωB97M-V": 349.8, "PBE0-D3(BJ)": 379.8, "r²SCAN-D4": 378.9, "ωB97M(2)": 354.1, "CCSD(T)": 340.7}, "agreement": "They agree on its sign, and span 39 kJ/mol, or 11% of ωB97M-V's.", "the_same_in_plane_waves": {"rev-vdW-DF2": 394.8, "r²SCAN+rVV10": 379.9, "optB88-vdW": 382.4, "RPBE": 363.3}, "PBE0-D3(BJ)_entropy_at_298_K_and_1_bar_J_per_mol_K": 159}, "spin": "Reaching the products' lowest spins needs a change of spin, whose crossing wasn't calculated.", "ceiling_on_the_forward_rate_at_300_°C": {"log10_per_s_in_100_Pa_of_N2": {"ωB97M-V": -16.0, "PBE0-D3(BJ)": -18.5, "r²SCAN-D4": -18.4, "ωB97M(2)": -16.4, "CCSD(T)": -15.3}, "in_ωB97M-V": {"at_high_pressure": {"log10_per_s": -13.5, "Arrhenius_energy_kJ_per_mol": 349, "log10_of_the_prefactor_per_s": 18.3}, "log10_of_the_share_of_10_Pa_of_this_reactant_that_this_step_alone_would_split_at_equilibrium": -9.7}}}, {"reaction": "OCHNCO → HCO + NCO", "how": "a covalent bond breaks", "products_less_the_molecule": {"enthalpy_at_298_K_kJ_per_mol": {"ωB97M-V": 389.7, "PBE0-D3(BJ)": 397.1, "r²SCAN-D4": 384.0, "ωB97M(2)": 393.5, "CCSD(T)": 384.7}, "agreement": "They agree on its sign, and span 13 kJ/mol, or 3% of ωB97M-V's.", "the_same_in_plane_waves": {"rev-vdW-DF2": 394.6, "r²SCAN+rVV10": 385.8, "optB88-vdW": 384.6, "RPBE": 362.1}, "spin–orbit_shift_within_those_kJ_per_mol (only degenerate radicals' and atoms' first-order lowering)": -0.5, "PBE0-D3(BJ)_entropy_at_298_K_and_1_bar_J_per_mol_K": 162}, "ceiling_on_the_forward_rate_at_300_°C": {"log10_per_s_in_100_Pa_of_N2": {"ωB97M-V": -19.2, "PBE0-D3(BJ)": -19.8, "r²SCAN-D4": -18.7, "ωB97M(2)": -19.5, "CCSD(T)": -18.8}, "in_ωB97M-V": {"at_high_pressure": {"log10_per_s": -17.0, "Arrhenius_energy_kJ_per_mol": 389, "log10_of_the_prefactor_per_s": 18.4}, "log10_of_the_share_of_10_Pa_of_this_reactant_that_this_step_alone_would_split_at_equilibrium": -11.5}}}], "these_channels_together": {"conditions": "10 Pa of the vapour in 100 Pa of N2. In ωB97M-V at 300 °C the fastest is OCHNCO → NHCO + CO, which has the rate of its saddle. It's for single molecules, with no oligomer counted.", "fastest_of_them_at_300_°C": "the same in every method", "log10_of_the_forward_rate_per_s": {"100 °C": {"ωB97M-V": -18.6, "PBE0-D3(BJ)": -19.1, "r²SCAN-D4": -17.0, "ωB97M(2)": -18.1, "CCSD(T)": -18.0}, "200 °C": {"ωB97M-V": -11.7, "PBE0-D3(BJ)": -12.2, "r²SCAN-D4": -10.5, "ωB97M(2)": -11.4, "CCSD(T)": -11.3}, "300 °C": {"ωB97M-V": -7.3, "PBE0-D3(BJ)": -7.7, "r²SCAN-D4": -6.4, "ωB97M(2)": -7.0, "CCSD(T)": -7.0}, "400 °C": {"ωB97M-V": -4.3, "PBE0-D3(BJ)": -4.6, "r²SCAN-D4": -3.6, "ωB97M(2)": -4.1, "CCSD(T)": -4.0}}, "spread_across_methods_in_powers_of_ten": {"100 °C": 2.1, "200 °C": 1.6, "300 °C": 1.3, "400 °C": 1.0}, "°C_at_which_the_forward_rate_reaches_0.01_per_s": {"ωB97M-V": 510, "PBE0-D3(BJ)": 520, "r²SCAN-D4": 475, "ωB97M(2)": 500, "CCSD(T)": 495}, "°C_at_which_OCHNCO → NHCO + CO_alone_would_split_1%_of_10_Pa_of_its_reactant_at_equilibrium": {"ωB97M-V": "under 25", "PBE0-D3(BJ)": "under 25", "r²SCAN-D4": "under 25", "ωB97M(2)": "under 25", "CCSD(T)": "under 25"}}, "species": [{"species": "OCHNCO", "spin_in_ωB97M-V": "singlet", "in_PBE0-D3(BJ)": {"bond_lengths_Å": {"C–O": [1.15, 1.19], "C–N": [1.22, 1.4], "C–H": [1.1]}, "dipole_moment_D": 1.88, "highest_filled_level_eV": -8.69, "orbital_gap_eV": 6.97, "zero_point_energy_kJ_per_mol": 86.1, "entropy_at_298_K_J_per_mol_K": 294, "atoms_Å": "O 0.000 0.000 0.000; C 0.022 0.268 -1.121; N 0.176 0.576 -2.289; C -0.752 0.615 -3.335; H -0.279 0.940 -4.269; O -1.908 0.335 -3.238"}}, {"species": "CO", "spin_in_ωB97M-V": "singlet", "in_PBE0-D3(BJ)": {"bond_lengths_Å": {"C–O": [1.12]}, "atoms_Å": "C 0.000 0.000 0.000; O -1.112 0.001 -0.160"}}, {"species": "NCHO", "spin_in_ωB97M-V": "triplet", "other_low_spins'_electronic_energies_over_it_kJ_per_mol": {"singlet": {"ωB97M-V": 23.0, "PBE0-D3(BJ)": 34.6, "r²SCAN-D4": 28.3, "ωB97M(2)": 4.7}}, "in_PBE0-D3(BJ)": {"bond_lengths_Å": {"C–N": [1.36], "C–H": [1.1], "C–O": [1.22]}, "atoms_Å": "N 0.000 0.000 0.000; C -0.918 -0.592 -0.810; H -0.754 -1.662 -1.027; O -1.862 0.038 -1.264"}}, {"species": "HCO", "spin_in_ωB97M-V": "doublet", "in_PBE0-D3(BJ)": {"bond_lengths_Å": {"C–H": [1.12], "C–O": [1.17]}, "atoms_Å": "C 0.000 0.000 0.000; H 0.622 0.402 -0.844; O -0.229 -1.132 0.178"}}, {"species": "NCO", "spin_in_ωB97M-V": "doublet", "in_PBE0-D3(BJ)": {"bond_lengths_Å": {"C–N": [1.22], "C–O": [1.17]}, "atoms_Å": "N 0.000 0.000 0.000; C 0.529 -0.826 -0.729; O 1.036 -1.617 -1.427"}}, {"species": "NHCO", "spin_in_ωB97M-V": "singlet", "in_PBE0-D3(BJ)": {"bond_lengths_Å": {"N–H": [1.0], "C–N": [1.21], "C–O": [1.16]}, "atoms_Å": "N 0.000 0.000 0.000; H 0.733 -0.106 0.678; C -0.516 -0.908 -0.609; O -1.092 -1.680 -1.256"}}], "relaxed_again_in_plane_waves": {"method": "From the same search, relaxed in rev-vdW-DF2 with the spin held, and with vibrations by finite differences. Its entropy is harmonic, at 1 bar, with softer modes raised to 50 cm⁻¹.", "species": [{"species": "OCHNCO", "in_rev-vdW-DF2": {"spin": "singlet", "entropy_at_298_K_J_per_mol_K": 295, "wavenumbers_cm⁻¹_(imaginary_as_negative)": "131 170 540 597 722 898 981 1351 1418 1712 2257 2946"}}]}, "run_times": ["search over shapes, conformers and spins, with the learned potential OrbMol-v2, 6 runs (2 to 6 atoms): 9 to 20 s each on 4 vCPUs (AMD EPYC, Intel Xeon).", "rev-vdW-DF2 relaxations and vibrations in plane waves, in the DFT code (6 atoms): 434 s on 8 vCPUs (Intel Xeon).", "single points in four functionals in plane waves, in the DFT code, 8 runs (2 to 6 atoms): 54 to 220 s each on 8 vCPUs (AMD EPYC, Intel Xeon).", "PBE0-D3(BJ) relaxations and vibrations, in the DFT code, 6 runs (2 to 6 atoms): 9 to 188 s each on 4 vCPUs (AMD EPYC, Intel Xeon).", "single points in four functionals, with PBE0's charges and bond orders, in the DFT code, 8 runs (2 to 6 atoms): 7 to 35 s each on 4 vCPUs (AMD EPYC, Intel Xeon).", "survey of the ways to fall apart, with the learned potential OrbMol-v2 (6 atoms): 27 s on 4 vCPUs (Intel Xeon).", "CCSD(T) in a triple-zeta basis, and MP2 in a quadruple-zeta one, in the DFT code, 2 runs (6 atoms): 11 to 74 s each on 8 vCPUs (Intel Xeon).", "CCSD(T) in a triple-zeta basis, and MP2 in a quadruple-zeta one, in the DFT code, 5 runs (2 to 4 atoms): 4 to 30 s each on 4 vCPUs (AMD EPYC, Intel Xeon).", "search for a saddle point, with the learned potential OrbMol-v2 (6 atoms): 50 s on 4 vCPUs (Intel Xeon).", "PBE0-D3(BJ) saddle search and vibrations, in the DFT code (6 atoms): 61 s on 4 vCPUs (Intel Xeon)."]}